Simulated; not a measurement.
{"formula": "Ir7Pt", "space_group": "Fm-3m", "property": "optical response and colour of a metal", "method": {"name": "r²SCAN", "program": "dft", "known_error": "In our tests on 21 metals, its reflectance near 633 nm missed the measured one by 4 percentage points in the median, but by 19 to 28 in copper, TiN and AuAl₂, and in an earlier test by 38 in VN."}, "notes": ["The spectrum is that of independent particles, without local fields or spin–orbit coupling. The free electrons' damping isn't calculated, but taken as 0.1 eV. The transitions between bands are smeared by 0.1 eV, and their lifetimes, which would smooth peaks and dips, are left out.", "A reflectance is a flat surface's at normal incidence, and the colour is that of its mirror reflection in daylight. They and ε are means over polarisations. The film is free-standing and has that mean ε, and the sunlight is AM1.5G. The sphere is far smaller than the wavelength, and a value for a range is a mean over photon energy.", "The lowest plasmon is taken as the first energy at which ε₁ rises through zero with an ε₂ under 2, or under 5 if that zero is sharp."], "values": {"unscreened_plasma_energy_of_free_electrons_eV": 9.27, "lowest_plasmon_eV": null, "interband_onset_eV": null, "reflectance_percent": {"450 nm": 75, "550 nm": 74, "633 nm": 76, "650 nm": 76}, "permittivity_at_633_nm": {"ε1": -24, "ε2": 34}, "interband_ε2": {"0.5 eV": 119, "0.75 eV": 73, "1 eV": 45, "1.25 eV": 40, "1.5 eV": 35, "2 eV": 32, "3 eV": 17, "5 eV": 6.3}, "plasmonic_quality_−ε1/ε2_at_633_nm": 0.72, "colour_CIELAB": {"L*": 89, "a*": 1, "b*": 0, "C*": 1}, "sunlight_absorbed_by_an_opaque_piece_percent": 19, "daylight_through_a_10_nm_film_percent": 10, "absorption_of_a_small_sphere_in_water_um2_per_um3": {"400 to 700 nm": 7.3, "700 to 1350 nm": 1.8}, "mean_interband_ε2_from_800_to_2500_nm": 57}, "structure": {"cell": {"a": 7.71}, "sites": [["Ir", "4a", 0, 0, 0], ["Ir", "24d", 0, 0.25, 0.25], ["Pt", "4b", 0.5, 0.5, 0.5]], "relaxed_in": "r²SCAN", "starting_structure": "a calculated one from the Alexandria database"}, "ground_state": {"method": "r²SCAN", "program": "dft", "energy_above_hull_meV_per_atom": 53, "magnetic_order": "none"}, "notes_on_the_results": {"notes": ["The mean ε₁ first rises through zero at 7.84 eV, but with an ε₂ of 3.0 that is too damped to count as a plasmon. With such a loss a zero counts only if its width is under a fifth of its energy, and this one's width is 2.66 eV. The mean ε has no plasmon up to 24 eV.", "The mean ε₂ of the transitions between bands is already over 1 at 0.3 eV, the lowest energy that is looked at, so no onset is given.", "The absorption of a small sphere of it in water has no strong, clear peak between 0.5 and 5 eV, but rises to 46 μm² per μm³ by 5 eV. The sphere's plasmon needs ε₁ near −3.5 and a small ε₂."]}, "run_times": {"this_property": ["r²SCAN single point with independent-particle optics (8 atoms, 8×8×8 k-mesh, 148 bands, k·p interpolation between the k-points): 74 s on 4 vCPUs (AMD EPYC)."]}}